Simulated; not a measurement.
{"film": "silicon-rich hydrogenated amorphous silicon nitride (SiN:H) with 13% H", "guest": "Os", "method": "Plane-wave PAW DFT in our DFT code, at Γ, in fixed periodic cells with one added atom of the guest. Many starts were proposed by a learned potential, and r²SCAN found every structure here, with a cutoff of 330 eV, coarse grids and a held total spin. Energies are single points at those structures, with a free spin and the program's search for lower electronic states, in r²SCAN, r²SCAN+rVV10 and PBEsol at 570 eV, and in HSE06 and DD-PBE0 at 510 eV. (The cutoffs are smooth, and the program's warnings quote their upper ends, 10% higher.) Another method may prefer another site, spin or path than r²SCAN's. DD-PBE0 is PBE0 with 1/ε∞ of exact exchange, here 0.25. A full shell with a wide gap was tested for a magnetic state only in r²SCAN. There is no spin–orbit coupling, and no thermal or zero-point term. A cell's highest filled and lowest empty Kohn–Sham levels are given where they lie at the guest, shifted for its images, which can put them outside the gap.", "cells": "The film is modelled by 5 periodic cells, with no surface, which were chosen from 12 for a low energy and a wide gap. Each was built from chosen groups, with no dangling bond, by Wooten, Winer and Weaire's bond switching on our own rough springs, at a chosen 2.6 g/cm³, so its chemistry is assumed, and a deposited film has more defects. The learned potential PET-MAD-S 1.6 then relaxed each, with or without a brief anneal, and kept whichever of 50 or more local disturbances lowered it, and r²SCAN+rVV10 relaxed it to zero stress. This record uses 2 of them.", "check_against_measurements": "We found no measured energy of solution or charge level to check these against. Ten ions' bonds in silica, two silicate glasses and As₂Se₃ were a mean of 3.7% from those in X-ray absorption, and mostly too long, which missed our mark of 3%. The measured ions have compensating charges nearby, which these lack, and six are in a glass of another composition.", "known_errors": "Cells scatter by a median 0.14 eV, and in 10 trials another seed's first search moved the stablest energy by a mean of 0.15 eV (each about 6% of a typical one), and at worst by 0.65 eV. In cells four times as large, 9 energies at charge +1 moved by a mean of 0.02 eV (about 1%), 16 at +2 by 0.10 eV (2%), and 10 at higher charges by 0.25 eV (5%), and at worst by 0.53 eV. About a tenth of charged sites have a potential that is centred away from the guest, and can be further off. VASP's r²SCAN, at the same structures, differed from 21 energies of solution by a mean of 0.04 eV (1.5%). A search twice as hard found a site over 0.1 eV lower for 16 of 81 charges, and ended that much higher for 3. Real films have rarer and deeper sites, and other defects, than a few small cells do, and their density may differ.", "film_alone": {"atoms_in_a_cell": {"Si": 52, "N": 56, "H": 16}, "density_g_per_cm3": 2.63, "r²SCAN_permittivity_at_Γ_as_a_median_of_three_cells": {"static": 7.06, "optical": 4.07}, "gap_at_Γ_eV": {"r²SCAN": 2.62, "r²SCAN+rVV10": 2.59, "PBEsol": 2.21, "HSE06": 3.29, "DD-PBE0": 4.03}, "flaws_summed_over_these_cells": {"Si with 3 bonds": 2}}, "definitions": "An energy of solution is that of moving one atom from its own crystal (hcp Os, relaxed in each semilocal method on a dense mesh), or from the vacuum, to the lowest site found in a cell. Any electrons go to or from the middle of that method's gap. A real contact sets another Fermi level, and each eV higher adds the charge × 1 eV, so a negative energy needn't mean that the metal dissolves. A charge is the whole cell's, and needn't be the guest's oxidation state. Its images are corrected by Kumagai and Oba's scheme. Charges from −1 to +4 were tried. A learned potential relaxed over 100 starts in a cell, in its voids and its bonds, and at each charge r²SCAN relaxed the lowest few and some others. In cell 1 r²SCAN also started from low sites found there for Ir. The guest replaces no atom, so a slow reaction with the film could end lower. A charge has values only if r²SCAN leaves no loose electron, hole or spin in the film in at least half of the cells, though the film's own bonds may take up or give a pair of electrons. A level under 0 or over the gap lies in a band. Two of the film's atoms count as bonded up to 0.33 Å over their covalent radii's sum, unless both are Si, Ge, B or P and they share two or more N, O or C neighbours. A bond is listed as broken or made only if their distance also changes by over 0.5 Å, and a metal's contacts with metals, Si or Ge aren't listed.", "stablest_charge_at_mid-gap": {"r²SCAN": "0", "r²SCAN+rVV10": "0", "PBEsol": "0", "HSE06": "0", "DD-PBE0": "0"}, "its_mean_energy_of_solution_eV": {"from_its_crystal": {"r²SCAN": 0.53, "r²SCAN+rVV10": 0.56, "PBEsol": 0.48}, "from_the_free_atom": {"r²SCAN": -7.56, "r²SCAN+rVV10": -8.0, "PBEsol": -8.98, "HSE06": -7.15, "DD-PBE0": -7.13}}, "references'_moments_μB": {"the_free_atom": 4.0}, "mean_charge_levels_over_the_valence_edge_eV": {"r²SCAN": {"+4/+2": -0.7, "+2/0": 0.17, "0/−1": 1.88}, "r²SCAN+rVV10": {"+4/+2": -0.7, "+2/0": 0.16, "0/−1": 1.87}, "PBEsol": {"+4/+2": -0.69, "+2/0": -0.01, "0/−1": 1.88}, "HSE06": {"+4/+2": -0.3, "+2/0": 0.55, "0/−1": 2.37}, "DD-PBE0": {"+4/+2": 0.06, "+2/0": 0.93, "0/−1": 2.74}}, "methods_agree_on": {"the_stablest_charge": true, "the_sign_from_its_crystal": true, "the_sign_from_the_free_atom": true}, "by_charge": {"−1": {"mean_from_its_crystal_eV": {"r²SCAN": 1.1, "r²SCAN+rVV10": 1.14, "PBEsol": 1.26}, "mean_from_the_free_atom_eV": {"r²SCAN": -6.99, "r²SCAN+rVV10": -7.42, "PBEsol": -8.2, "HSE06": -6.42, "DD-PBE0": -6.41}, "r²SCAN_lowest_sites": {"cell 1": {"from_its_crystal_eV": 1.01, "charge_correction_in_that_eV": 0.28, "film's_bonds_changed": {"broken": {"Si–Si": 2, "Si–N": 2}, "made": {"Si–N": 1}}, "neighbours_Å": "Si 2.19, Si 2.28, Si 2.33, N 2.33, Si 2.34, N 2.36, Si 2.53", "cell's_moment_μB": 1.0, "guest's_Hirshfeld_moment_μB": 0.27, "highest_filled_level": {"over_the_film's_valence_edge_eV": 1.69, "share_on_the_guest": 0.2}, "lowest_empty_level": {"over_the_film's_valence_edge_eV": 2.5, "share_on_the_guest": 0.22}, "atoms_within_3.6_Å_of_the_guest_xyz": "Si 0.82 -0.97 1.78; Si -0.25 1.92 1.20; Si 0.05 -1.38 -1.88; N -2.07 -0.98 0.42; Si 2.16 -0.09 -0.91; N -0.66 1.58 -1.63; Si 0.86 2.21 -0.88; Si -2.20 1.98 -0.85; N 1.86 -1.42 -2.05; Si -1.71 -2.07 1.64; N 2.31 1.54 -1.65; Si -3.20 0.30 0.41; N -0.39 -1.64 2.80; N -1.58 2.90 0.49; N -0.89 -0.60 -3.18; Si -0.48 1.06 -3.27; N -0.59 -3.00 -1.78; N 2.40 -1.04 2.43"}, "cell 2": {"from_its_crystal_eV": 1.19, "charge_correction_in_that_eV": 0.24, "film's_bonds_changed": {"broken": {"Si–Si": 1, "Si–N": 1}}, "neighbours_Å": "H 1.72, N 2.18, Si 2.23, Si 2.27, Si 2.33, Si 2.34, Si 2.48", "cell's_moment_μB": 1.0, "guest's_Hirshfeld_moment_μB": 0.16, "highest_filled_level": {"over_the_film's_valence_edge_eV": 1.34, "share_on_the_guest": 0.14}, "lowest_empty_level": {"over_the_film's_valence_edge_eV": 2.57, "share_on_the_guest": 0.15}, "atoms_within_3.6_Å_of_the_guest_xyz": "H -1.08 0.69 -1.15; N 1.56 1.06 -1.09; Si -1.90 -0.88 -0.76; Si 1.56 -1.44 0.80; Si -0.83 -1.50 1.58; Si -0.49 1.83 1.38; Si 0.40 -1.99 -1.42; Si 2.07 2.21 0.06; Si 1.40 0.52 -2.70; N 0.54 -2.58 1.62; N 1.16 2.46 1.55; N -1.40 -2.37 -1.51; N 0.91 -1.18 -2.88; H -1.30 2.89 0.72"}}}, "0": {"mean_from_its_crystal_eV": {"r²SCAN": 0.53, "r²SCAN+rVV10": 0.56, "PBEsol": 0.48}, "mean_from_the_free_atom_eV": {"r²SCAN": -7.56, "r²SCAN+rVV10": -8.0, "PBEsol": -8.98, "HSE06": -7.15, "DD-PBE0": -7.13}, "r²SCAN_lowest_sites": {"cell 1": {"from_its_crystal_eV": 0.5, "film's_bonds_changed": {"broken": {"Si–Si": 2, "Si–N": 2}, "made": {"Si–N": 1}}, "neighbours_Å": "Si 2.21, Si 2.26, N 2.29, N 2.36, Si 2.38, Si 2.39, Si 2.42", "cell's_moment_μB": 0, "highest_filled_level": {"over_the_film's_valence_edge_eV": -0.18, "share_on_the_guest": 0.12}, "lowest_empty_level": {"over_the_film's_valence_edge_eV": 1.89, "share_on_the_guest": 0.19}, "atoms_within_3.6_Å_of_the_guest_xyz": "Si 0.84 -1.03 1.76; Si -0.45 1.80 1.28; N -1.99 -1.07 0.39; N -0.66 1.51 -1.69; Si 0.04 -1.47 -1.87; Si 2.19 -0.19 -0.93; Si 0.88 2.05 -0.95; Si -2.22 1.88 -0.91; N 1.84 -1.53 -2.03; Si -1.69 -2.18 1.61; Si -3.18 0.18 0.36; N 2.33 1.42 -1.71; N -1.61 2.82 0.45; N -0.37 -1.73 2.76; N -0.89 -0.71 -3.18; Si -0.47 0.94 -3.32; N 2.42 -1.13 2.38"}, "cell 2": {"from_its_crystal_eV": 0.56, "film's_bonds_changed": {"broken": {"Si–Si": 1, "Si–N": 1, "Si–H": 1}}, "neighbours_Å": "H 1.66, H 1.73, N 2.18, Si 2.30, Si 2.33, Si 2.45, Si 2.52", "cell's_moment_μB": 0, "highest_filled_level": {"over_the_film's_valence_edge_eV": 0.29, "share_on_the_guest": 0.14}, "lowest_empty_level": {"over_the_film's_valence_edge_eV": 2.26, "share_on_the_guest": 0.1}, "atoms_within_3.6_Å_of_the_guest_xyz": "H -0.80 0.24 -1.44; H -0.79 1.52 0.24; N 1.63 1.02 -1.03; Si -0.12 1.33 1.84; Si 1.53 -1.51 0.83; Si -1.99 -1.15 -0.43; Si -0.95 -1.60 1.58; Si 0.38 -2.08 -1.38; Si 2.13 2.13 0.15; Si 1.45 0.45 -2.63; N 0.48 -2.63 1.60; N 1.25 2.32 1.74; N -1.36 -2.48 -1.41; N 0.93 -1.25 -2.80"}}}, "+1": {"mean_from_its_crystal_eV": {"r²SCAN": 1.7, "r²SCAN+rVV10": 1.72, "PBEsol": 1.63}, "mean_from_the_free_atom_eV": {"r²SCAN": -6.39, "r²SCAN+rVV10": -6.84, "PBEsol": -7.84, "HSE06": -5.98, "DD-PBE0": -5.96}, "r²SCAN_lowest_sites": {"cell 1": {"from_its_crystal_eV": 1.97, "charge_correction_in_that_eV": 0.16, "film's_bonds_changed": {"broken": {"Si–Si": 2, "Si–N": 2}, "made": {"Si–N": 1}}, "neighbours_Å": "Si 2.22, Si 2.24, N 2.26, N 2.35, Si 2.38, Si 2.45, Si 2.45", "cell's_moment_μB": 1.0, "guest's_Hirshfeld_moment_μB": 0.14, "lowest_empty_level": {"over_the_film's_valence_edge_eV": -0.11, "share_on_the_guest": 0.16}, "atoms_within_3.6_Å_of_the_guest_xyz": "Si 0.84 -1.05 1.78; Si -0.46 1.83 1.20; N -1.96 -1.08 0.36; N -0.68 1.47 -1.70; Si 2.20 -0.12 -0.89; Si 0.85 2.07 -0.99; Si -0.07 -1.51 -1.93; N 1.72 -1.49 -1.91; Si -2.27 1.86 -0.95; Si -3.18 0.15 0.33; Si -1.71 -2.20 1.61; N 2.31 1.44 -1.72; N -0.39 -1.73 2.75; N -1.65 2.80 0.41; N -0.95 -0.71 -3.20; Si -0.51 0.95 -3.34; N 2.41 -1.14 2.39; N 0.39 2.67 2.38"}, "cell 2": {"from_its_crystal_eV": 1.42, "charge_correction_in_that_eV": 0.21, "film's_bonds_changed": {"broken": {"Si–Si": 1, "Si–N": 1}}, "neighbours_Å": "H 1.71, H 1.72, N 2.15, Si 2.33, Si 2.41, Si 2.56", "cell's_moment_μB": 1.0, "guest's_Hirshfeld_moment_μB": 0.15, "highest_filled_level": {"over_the_film's_valence_edge_eV": -0.19, "share_on_the_guest": 0.11}, "lowest_empty_level": {"over_the_film's_valence_edge_eV": 0.97, "share_on_the_guest": 0.14}, "atoms_within_3.6_Å_of_the_guest_xyz": "H -0.84 0.25 -1.46; H -0.76 1.53 0.24; N 1.62 0.99 -1.02; Si -1.92 -1.01 -0.70; Si -0.07 1.38 1.83; Si 1.60 -1.49 0.77; Si -0.83 -1.60 1.60; Si 0.44 -2.10 -1.41; Si 2.18 2.15 0.11; Si 1.49 0.47 -2.66; N 0.58 -2.61 1.59; N -1.33 -2.45 -1.43; N 1.32 2.33 1.70; N 0.96 -1.22 -2.81"}}}, "+2": {"mean_from_its_crystal_eV": {"r²SCAN": 2.81, "r²SCAN+rVV10": 2.83, "PBEsol": 2.72}, "mean_from_the_free_atom_eV": {"r²SCAN": -5.28, "r²SCAN+rVV10": -5.74, "PBEsol": -6.75, "HSE06": -4.97, "DD-PBE0": -4.96}, "r²SCAN_lowest_sites": {"cell 1": {"from_its_crystal_eV": 3.07, "charge_correction_in_that_eV": 0.5, "film's_bonds_changed": {"broken": {"Si–Si": 3, "Si–N": 2}, "made": {"Si–N": 1}}, "neighbours_Å": "Si 2.20, Si 2.25, N 2.30, N 2.33, Si 2.37, Si 2.39, Si 2.43", "cell's_moment_μB": 0, "highest_filled_level": {"over_the_film's_valence_edge_eV": -0.94, "share_on_the_guest": 0.13}, "atoms_within_3.6_Å_of_the_guest_xyz": "Si 0.85 -1.02 1.76; Si -0.42 1.81 1.27; N -2.01 -1.06 0.38; N -0.66 1.48 -1.68; Si 0.08 -1.48 -1.85; Si 2.20 -0.19 -0.91; Si 0.89 2.05 -0.95; Si -2.21 1.88 -0.88; N 1.86 -1.53 -2.01; Si -1.65 -2.16 1.58; Si -3.19 0.19 0.36; N 2.35 1.41 -1.68; N -0.38 -1.73 2.75; N -1.59 2.83 0.47; N -0.85 -0.76 -3.21; Si -0.46 0.92 -3.30; N -0.58 -3.09 -1.71; N 2.41 -1.11 2.41"}, "cell 2": {"from_its_crystal_eV": 2.55, "charge_correction_in_that_eV": 0.86, "film's_bonds_changed": {"broken": {"Si–Si": 2, "Si–N": 1}}, "neighbours_Å": "H 1.72, H 1.75, N 2.14, Si 2.30, Si 2.35, Si 2.61", "cell's_moment_μB": 0, "lowest_empty_level": {"over_the_film's_valence_edge_eV": 0.74, "share_on_the_guest": 0.11}, "atoms_within_3.6_Å_of_the_guest_xyz": "H -0.78 1.51 0.26; H -0.81 0.28 -1.53; N 1.62 0.98 -1.00; Si -1.88 -0.90 -0.93; Si -0.54 -1.41 1.73; Si -0.04 1.46 1.81; Si 1.67 -1.53 0.64; Si 0.48 -2.11 -1.45; N 0.65 -2.60 1.57; N -1.30 -2.42 -1.46; Si 1.53 0.50 -2.67; Si 2.24 2.17 0.07; N 1.37 2.35 1.65; N 1.01 -1.20 -2.82"}}}, "+3": {"mean_from_its_crystal_eV": {"r²SCAN": 5.14, "r²SCAN+rVV10": 5.12, "PBEsol": 4.55}, "mean_from_the_free_atom_eV": {"r²SCAN": -2.94, "r²SCAN+rVV10": -3.44, "PBEsol": -4.92, "HSE06": -2.74, "DD-PBE0": -2.72}, "r²SCAN_lowest_sites": {"cell 1": {"from_its_crystal_eV": 5.75, "charge_correction_in_that_eV": 1.66, "film's_bonds_changed": {"broken": {"Si–Si": 2, "Si–H": 2}, "made": {"Si–N": 2, "Si–H": 1}}, "neighbours_Å": "H 1.61, H 1.83, N 2.26, Si 2.35, Si 2.35, Si 2.50", "cell's_moment_μB": 1.0, "guest's_Hirshfeld_moment_μB": 0.5, "highest_filled_level": {"over_the_film's_valence_edge_eV": -1.19, "share_on_the_guest": 0.32}, "lowest_empty_level": {"over_the_film's_valence_edge_eV": -0.2, "share_on_the_guest": 0.39}, "atoms_within_3.6_Å_of_the_guest_xyz": "H 1.18 -0.83 -0.72; H 1.49 0.65 0.85; N -1.13 1.91 0.44; Si -1.20 -1.60 -1.24; Si 0.31 0.86 -2.17; Si 0.96 -2.11 0.88; Si -2.20 -0.82 0.86; Si -2.31 1.62 -0.82; H -1.80 1.23 -2.16; N -2.00 -0.07 2.33; Si 1.92 2.08 1.46; Si -1.85 1.62 2.07; H 2.15 -1.74 1.68; N -0.06 -2.34 -2.29; N 1.28 3.17 0.28; N -0.26 -2.98 1.76; N -3.49 0.37 -0.04; H 2.82 -1.46 -1.52; N -2.71 -1.19 -1.96; N 1.25 2.24 -2.52"}, "cell 2": {"from_its_crystal_eV": 4.54, "charge_correction_in_that_eV": 1.66, "film's_bonds_changed": {"broken": {"Si–Si": 2, "Si–N": 1}}, "neighbours_Å": "H 1.72, H 1.75, N 2.15, Si 2.30, Si 2.35, Si 2.60", "cell's_moment_μB": 1.0, "atoms_within_3.6_Å_of_the_guest_xyz": "H -0.78 1.51 0.25; H -0.81 0.29 -1.53; N 1.62 0.99 -1.01; Si -1.89 -0.90 -0.93; Si -0.54 -1.40 1.74; Si -0.06 1.48 1.81; Si 1.68 -1.52 0.65; Si 0.48 -2.11 -1.45; N -1.30 -2.41 -1.45; N 0.68 -2.57 1.61; Si 1.52 0.50 -2.67; Si 2.22 2.18 0.08; N 1.35 2.36 1.65; N 1.02 -1.21 -2.83"}}}, "+4": {"mean_from_its_crystal_eV": {"r²SCAN": 6.83, "r²SCAN+rVV10": 6.82, "PBEsol": 6.3}, "mean_from_the_free_atom_eV": {"r²SCAN": -1.26, "r²SCAN+rVV10": -1.75, "PBEsol": -3.17, "HSE06": -1.09, "DD-PBE0": -1.05}, "r²SCAN_lowest_sites": {"cell 1": {"from_its_crystal_eV": 7.5, "charge_correction_in_that_eV": 2.72, "film's_bonds_changed": {"broken": {"Si–Si": 3, "Si–N": 2}, "made": {"Si–N": 1}}, "neighbours_Å": "Si 2.25, Si 2.27, N 2.32, N 2.34, Si 2.35, Si 2.40, N 2.44, Si 2.46", "cell's_moment_μB": 0, "lowest_empty_level": {"over_the_film's_valence_edge_eV": -0.6, "share_on_the_guest": 0.16}, "atoms_within_3.6_Å_of_the_guest_xyz": "Si 0.76 -1.06 1.83; Si -0.68 1.80 1.21; N -0.78 1.42 -1.66; N -2.04 -1.11 0.35; Si 2.21 0.05 -0.79; Si -0.41 -1.48 -1.84; N 1.35 -1.33 -1.55; Si 0.72 2.14 -0.99; N 2.22 1.53 -1.69; Si -2.41 1.85 -0.95; Si -1.81 -2.20 1.61; Si -3.26 0.12 0.34; N -0.52 -1.72 2.76; N -1.82 2.80 0.41; N -1.13 -0.74 -3.20; Si -0.64 0.93 -3.32; N 0.19 2.62 2.38; N 2.31 -1.15 2.45"}, "cell 2": {"from_its_crystal_eV": 6.16, "charge_correction_in_that_eV": 2.71, "film's_bonds_changed": {"broken": {"Si–Si": 2, "Si–H": 1, "Si–N": 1}, "made": {"Si–N": 2, "Si–H": 1}}, "neighbours_Å": "H 1.61, H 1.81, H 1.83, N 2.28, Si 2.37, Si 2.44, Si 2.49", "cell's_moment_μB": 0, "atoms_within_3.6_Å_of_the_guest_xyz": "H -0.99 0.17 -1.26; H -1.07 1.23 0.78; H 1.21 1.36 -0.19; N 0.96 0.01 2.07; Si 1.13 -1.60 1.33; Si -2.12 -1.22 0.03; Si 0.86 0.03 -2.29; Si 0.06 -2.27 -1.03; Si 1.80 1.41 1.32; Si -0.44 1.21 2.34; N 0.59 -1.67 -2.61; N -1.69 -2.64 -0.88; H -0.54 3.03 -1.11; N 0.73 2.48 2.16; N 0.01 -2.72 2.00; N -0.08 1.32 -3.13; Si -1.65 -2.25 2.19"}}}}, "doubts": ["Some of these results are doubtful; see the notes after them."], "notes_on_the_results": {"doubts": ["At charge +3 in cell 2, in r²SCAN, r²SCAN+rVV10, PBEsol, HSE06 and DD-PBE0, a hole lies in the film, or in a new bond between its anions.", "At charge +4, the cells' sites rank quite differently in PBEsol than in r²SCAN, so the mean there is probably too high, and its levels unsure."]}, "run_times": ["the guest's starting places, by geometry alone, 2 runs: 10 to 18 s each on 4 vCPUs (AMD EPYC 9755).", "relaxations with a learned potential, and not DFT, 24 runs (125 atoms): 4 to 24 s each on one shared H100.", "relaxations at each charge, in r²SCAN at the searches' cutoff, in our DFT code, 2 runs (125 atoms): 270 to 327 s each on one H100.", "relaxations at each charge, in r²SCAN at the searches' cutoff, in our DFT code, 6 runs (125 atoms): 283 to 959 s each on 4 vCPUs (AMD EPYC 9755).", "relaxations of the film with the guest taken out, in r²SCAN at the searches' cutoff, in our DFT code, 7 runs (124 atoms): 163 to 802 s each on 4 vCPUs (AMD EPYC 9755).", "single points in r²SCAN, with the search for lower states, in our DFT code, 7 runs (124 atoms): 47 to 326 s each on 8 vCPUs (AMD EPYC 9755).", "single points in r²SCAN, then r²SCAN+rVV10, then PBEsol, with the search for lower states, in our DFT code, 14 runs (124 to 125 atoms): 68 to 309 s each on 8 vCPUs (AMD EPYC, AMD EPYC 9755, Intel Xeon).", "single points in HSE06, then DD-PBE0, with the search for lower states, in our DFT code, 2 runs (124 atoms): 13 to 14 s each on one H200.", "single points in HSE06, then DD-PBE0, with the search for lower states, in our DFT code, 12 runs (125 atoms): 23 to 50 s each on one H100.", "the free atom in r²SCAN, in our DFT code (1 atoms): 30 s on 8 vCPUs (AMD EPYC).", "the free atom in r²SCAN+rVV10, in our DFT code (1 atoms): 38 s on 8 vCPUs (AMD EPYC).", "the free atom in PBEsol, in our DFT code (1 atoms): 22 s on 8 vCPUs (AMD EPYC).", "the free atom in HSE06, in our DFT code (1 atoms): 49 s on 8 vCPUs (AMD EPYC).", "the free atom in DD-PBE0, in our DFT code (1 atoms): 113 s on 8 vCPUs (AMD EPYC 9755).", "the guest's own crystal, relaxed in r²SCAN, in our DFT code (2 atoms): 19 s on 8 vCPUs (AMD EPYC).", "the guest's own crystal, relaxed in r²SCAN+rVV10, in our DFT code (2 atoms): 22 s on 8 vCPUs (AMD EPYC).", "the guest's own crystal, relaxed in PBEsol, in our DFT code (2 atoms): 13 s on 8 vCPUs (AMD EPYC)."]}